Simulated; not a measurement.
{"formula": "WO3", "space_group": "R-3c", "property": "band gap", "method": {"name": "HSE06, without phonons or spin–orbit coupling, but for the values that name the coupling", "program": "dft", "known_error": "In our tests on 25 oxides of early transition metals to which it gave 2 to 4 eV, HSE06 missed the measured gap, mostly an edge of absorption, by 0.4 eV on average, and was usually too wide."}, "notes": ["The change that spin–orbit coupling makes to the gap is from HSE06 made self-consistent with it.", "Coordinates of k are in the reciprocal axes of the conventional cell."], "caution": "The crystal's structure or ground state is in some doubt; see the notes after the results.", "values": {"band_gap_eV": 2.15, "gap_type": "direct", "valence_top_at": "zone-boundary point k = (0, 0.5, 1)", "conduction_bottom_at": "zone-boundary point k = (0, 0.5, 1)", "least_direct_gap_eV": 2.15, "band_gap_with_spin_orbit_eV": 2.02, "gap_type_with_spin_orbit": "indirect, but nearly direct", "least_direct_gap_with_spin_orbit_eV": 2.05}, "measured": ["Measured on WO3 (P21/c): band gap 2.7 eV (n-type).", "Measured on WO3 (phase not stated): band gap 2.7 eV (indirect, approximate).", "Measured on WO3 (P21/c): band gap 2.75 eV.", "Measured on WO3 (P21/c): smallest direct gap 3.5 eV (direct optical gap, photoelectrochemical)."], "structure": {"cell": {"a": 5.245, "c": 13.153}, "sites": [["W", "6b", 0, 0, 0], ["O", "18e", 0.4353, 0, 0.25]], "relaxed_in": "r²SCAN", "starting_structure": "a calculated one from the Open Quantum Materials Database"}, "ground_state": {"method": "r²SCAN", "program": "dft", "energy_above_hull_meV_per_atom": 40, "band_gap_eV": 1.35, "band_gap_with_spin_orbit_eV": 1.23, "magnetic_order": "none"}, "notes_on_the_results": {"notes": ["The remaining notes are on the crystal's structure and ground state.", "The crystal lies 40 meV per atom above another structure of this formula, a measured one (COD 2106293) in space group P-1."]}, "run_times": {"this_property": ["HSE06 single point with band energies, 2 runs (8 atoms, bands at 2 k-points): 10 s (50 k-points) and 14 s (5×5×5 k-mesh) on 16 vCPUs (AMD EPYC).", "HSE06+SOC single point with band energies (8 atoms, 50 k-points, bands at 2 k-points): 36 s on 16 vCPUs (AMD EPYC).", "Together these used 16 vCPU-minutes."]}}